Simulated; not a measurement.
{"formula": "Rb3NaPa2Te6", "space_group": "C2/m", "property": "band gap", "method": {"name": "HSE06, without phonons or spin–orbit coupling", "program": "dft", "known_error": "We have no test on such magnets, and in our tests on four magnetic dioxides of actinides HSE06 missed the measured gap by 0.3 eV on average."}, "notes": ["Spin–orbit coupling, which is left out, splits a partly filled f shell, and may change this gap markedly.", "Coordinates of k are in the reciprocal axes of the conventional cell.", "The remaining notes are on the crystal's structure and ground state.", "Few compounds of Pa have been made, so a missing competing phase is likelier than usual.", "A partly filled 5f shell has several states in r²SCAN, and a calculation can end in one that is up to 0.1 eV per atom above the lowest, with another gap and another ranking of the magnetic orders.", "r²SCAN+rVV10 can choose the wrong magnetic order, or give one to a crystal that really has none."], "caution": "The crystal's structure or ground state is in some doubt; see the notes after the results.", "structure": {"cell": {"a": 7.978, "b": 13.813, "c": 8.782, "beta": 107.51}, "sites": [["Rb", "2a", 0, 0, 0], ["Rb", "4g", 0, 0.3415, 0], ["Na", "2d", 0, 0.5, 0.5], ["Pa", "4h", 0, 0.1676, 0.5], ["Te", "4i", 0.2173, 0, 0.7013], ["Te", "8j", 0.2445, 0.3243, 0.706]], "relaxed_in": "r²SCAN+rVV10", "starting_structure": "a calculated one from the Alexandria database"}, "values": {"band_gap_eV": 2.53, "gap_type": "direct", "valence_top_at": "zone-boundary point k = (0, 1, 0)", "conduction_bottom_at": "zone-boundary point k = (0, 1, 0)", "least_direct_gap_eV": 2.53, "band_gap_with_spin_orbit_eV": null}, "ground_state": {"method": "r²SCAN+rVV10", "program": "dft", "energy_above_hull_meV_per_atom": 0, "band_gap_eV": 0.92, "band_gap_with_spin_orbit_eV": 0.71, "magnetic_order": "antiferromagnetic"}, "notes_on_the_results": {"notes": ["The valence bands are as high at the zone-boundary point k = (0.5, 0.5, 0), to within 0.01 eV.", "HSE06 with spin–orbit coupling isn't set up here for magnets. The change that the coupling makes in r²SCAN+rVV10 would leave a gap of 2.31 eV, but what it does to this partly filled shell there needn't hold in HSE06.", "The remaining notes are on the crystal's structure and ground state.", "The ground state's moments on protactinium are the spins alone, without the orbital moments that spin–orbit coupling brings. The real moments on protactinium, and their order, may be quite different, or they may vanish."]}, "run_times": {"this_property": ["HSE06 single point with band energies (12 atoms, 3×3×3 k-mesh, bands at 6 k-points, spin-polarised): 8.2 min on 16 vCPUs (Intel Xeon).", "HSE06 single point with band energies (12 atoms, 3×3×3 k-mesh, bands at 6 k-points, spin-polarised): 7.6 min on 32 vCPUs (Intel Xeon).", "PBEsol+U single point, 2 runs (12 atoms, 8 k-points, spin-polarised): 26 s to 3.5 min each on 4 vCPUs (Intel Xeon).", "PBEsol+U search for the lowest filling of the orbitals (12 atoms, 8 k-points, spin-polarised, light settings): 7.0 min on 4 vCPUs (Intel Xeon).", "Together these used 7.0 vCPU-hours."]}}